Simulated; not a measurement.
{"formula": "Mg2Si2As3P", "space_group": "C2", "property": "effective masses", "method": {"name": "r²SCAN without spin–orbit coupling or phonons, as the bare bands' conductivity masses, averaged over each edge's carriers at 300 K", "program": "The DFT code and BoltzTraP2 26.3.1", "known_error": "In our tests against HSE06 with spin–orbit coupling, r²SCAN's mean masses were 8% off for the electrons of 12 semiconductors and 13% off for the holes of nine, which were mostly too light."}, "notes": ["A carrier's mass is the harmonic mean over directions.", "The distance to the next band is the least at one k-point, among the states within 0.1 eV of the edge.", "The remaining notes are on the crystal's structure and ground state.", "The gap in r²SCAN is typically 20 to 30% too narrow, by our tests."], "values": {"electron_mass_mₑ": 0.36, "electron_masses_by_direction_mₑ": {"along c": 0.34, "along b": 0.35, "normal to the bc plane": 0.4}, "electron_density_of_states_mass_mₑ": 0.35, "effective_density_of_conduction_states_at_300_K_per_cm3": 5.3e+18, "conduction_bottom_at": "Γ", "distance_to_the_next_conduction_band_eV": 0.94, "hole_mass_mₑ": 0.45, "hole_masses_by_direction_mₑ": {"at 9° from the normal to the bc plane": 0.3, "along b": 0.59, "at 9° from c": 0.6}, "hole_density_of_states_mass_mₑ": 0.44, "effective_density_of_valence_states_at_300_K_per_cm3": 7.2e+18, "valence_top_at": "Γ", "distance_to_the_next_valence_band_eV": 0.22}, "structure": {"cell": {"a": 12.021, "b": 5.885, "c": 5.848, "beta": 118.53}, "sites": [["Mg", "4c", 0.1212, 0, 0.8647], ["Si", "4c", 0.123, 0.4879, 0.3785], ["As", "2a", 0, 0.7033, 0], ["As", "4c", 0.2501, 0.741, 0.715], ["P", "2b", 0, 0.2852, 0.5]], "relaxed_in": "r²SCAN", "starting_structure": "a calculated one from the Open Quantum Materials Database"}, "ground_state": {"method": "r²SCAN", "program": "dft", "energy_above_hull_meV_per_atom": 2, "magnetic_order": "none"}, "run_times": {"this_property": ["r²SCAN single point with band energies (8 atoms, 60 k-points, bands at 85 k-points): 13 s on 4 vCPUs (AMD EPYC).", "r²SCAN single point with band energies, 4 runs (8 atoms, 60 k-points): from 12 s (bands at 263 k-points) to 16 s (bands at 320 k-points) on 16 vCPUs (AMD EPYC), summing to 58 s.", "BoltzTraP2, band interpolation and Boltzmann transport (8 atoms, 4 bands, 605 irreducible k-points): 7 s on 4 vCPUs (AMD EPYC).", "Together these used 17 vCPU-minutes."]}}